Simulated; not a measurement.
{"formula": "Ti5RhZn4", "space_group": "P4/mmm", "property": "relaxed structure and formation energy", "method": {"name": "r²SCAN", "program": "dft", "known_error": "On alloys and other crystals with few anions or none in our tests, it missed measured formation enthalpies by 0.05 eV per atom and volumes by 1.5% on average. Its competing phases and elements may have used any of our builds. Put on one zero, their energies agreed within 0.13 meV per atom in nine of ten, but about one magnetic run in fifty ended in another state."}, "notes": ["A learned potential took the relaxation's first steps, and DFT finished it. No distortion of lower symmetry was looked for, except any that an order of spins or orbitals brings, so the crystal may be unstable against one.", "The hull is built from a list of measured and predicted phases of these elements, in the same method. Most of those were relaxed by a learned potential and then loosely by DFT, which in a few left the potential's cell as it was.", "In our tests the cohesive energies of 22 transition metals missed by 0.4 eV per atom on average, and a compound carries its elements' errors in proportion.", "The states at the Fermi level are averaged over about 0.1 eV.", "A label such as Ti1 counts that element's sites, in the structure's order.", "The formation energy is relative to ω-Ti (lower in r²SCAN than its usual form), fcc Rh and hcp Zn.", "Our list of phases has no other structure of this formula, so none was compared."], "caution": "Some of these results are doubtful; see the notes after them.", "structure": {"cell": {"a": 3.127, "c": 15.469}, "sites": [["Ti", "1a", 0, 0, 0], ["Ti", "2g", 0, 0, 0.2013], ["Ti", "2g", 0, 0, 0.4027], ["Rh", "1d", 0.5, 0.5, 0.5], ["Zn", "2h", 0.5, 0.5, 0.1004], ["Zn", "2h", 0.5, 0.5, 0.3018]], "relaxed_in": "r²SCAN", "before_relaxation": {"source": "a calculated one from the Alexandria database", "space_group": "P4/mmm", "cell": {"a": 3.154, "c": 15.517}, "sites": [["Ti", "1a", 0, 0, 0], ["Ti", "2g", 0, 0, 0.2011], ["Ti", "2g", 0, 0, 0.403], ["Rh", "1d", 0.5, 0.5, 0.5], ["Zn", "2h", 0.5, 0.5, 0.1003], ["Zn", "2h", 0.5, 0.5, 0.3014]]}}, "values": {"formation_energy_eV_per_atom": -0.336, "energy_above_hull_meV_per_atom": 56, "cohesive_energy_eV_per_atom": 3.81, "band_gap_eV": 0.0, "states_at_fermi_level_per_eV_per_atom": 0.53, "unenhanced_sommerfeld_coefficient_mJ_per_K2_per_mol_of_atoms": 1.25, "density_g_per_cm3": 6.63, "volume_Å3_per_atom": 15.12, "magnetic_order": "antiferromagnetic", "kind_of_order_is_decided_in_this_method": false, "net_moment_μB_per_formula_unit": 0.0, "dimensions_of_bonding": 3, "is_polar": false, "nearest_neighbours_Å": {"Ti–Rh": 2.67, "Ti–Zn": 2.7}, "neighbours": {"Ti1": "8 Zn at 2.70 Å and 6 Ti (2 at 3.11 and 4 at 3.13 Å)", "Ti2": "8 Zn (4 at 2.70 and 4 at 2.71 Å) and 6 Ti (1 at 3.11, 1 at 3.12 and 4 at 3.13 Å)", "Ti3": "4 Rh at 2.67 Å, 4 Zn at 2.71 Å and 6 Ti (1 at 3.01, 1 at 3.12 and 4 at 3.13 Å)", "Rh": "8 Ti at 2.67 Å, 2 Zn at 3.07 Å and 4 Rh at 3.13 Å", "Zn1": "8 Ti (4 at 2.70 and 4 at 2.71 Å) and 6 Zn (2 at 3.11 and 4 at 3.13 Å)", "Zn2": "8 Ti (4 at 2.70 and 4 at 2.71 Å), 1 Rh at 3.07 Å and 5 Zn (1 at 3.11 and 4 at 3.13 Å)"}, "lowest_mixture_of_other_formulas": [{"formula": "TiZn", "space_group": "P4/mmm", "share_of_atoms": 0.4, "formation_energy_eV_per_atom": -0.263, "structure_is_by_analogy": true}, {"formula": "Ti2Rh", "space_group": "I4/mmm", "share_of_atoms": 0.3, "formation_energy_eV_per_atom": -0.667, "structure_is_from": "the Materials Project"}, {"formula": "TiZn2", "space_group": "P6_3/mmc", "share_of_atoms": 0.3, "formation_energy_eV_per_atom": -0.29, "structure_is_from": "the Materials Project"}], "energy_above_that_mixture_meV_per_atom": 56}, "notes_on_the_results": {"notes": ["The magnetic order is undecided, since the lowest states are too close to rank with confidence. DFT often gives a metal weak moments that the real one lacks, so this one's may not be real."]}, "run_times": {"relaxation_and_ground_state": ["The learned potential PET-MAD, first guess at the structure, which DFT may not use (10 atoms): 15 s on 4 vCPUs (AMD EPYC).", "r²SCAN single point, 4 runs (10 atoms): from 6 s (256 k-points, light settings) to 33 s (576 k-points, spin-polarised) on 4 vCPUs (AMD EPYC), summing to 69 s.", "r²SCAN single point, 6 runs (20 atoms, spin-polarised): from 14 s to 52 s (both of those: 128 k-points, light settings) on 16 vCPUs (AMD EPYC), summing to 2.7 min.", "r²SCAN relaxation (10 atoms, 288 k-points, spin-polarised, 8 steps): 42 s on 16 vCPUs (AMD EPYC).", "r²SCAN single point with band energies (20 atoms, 288 k-points, bands at 120 k-points, spin-polarised): 57 s on 16 vCPUs (AMD EPYC).", "Together these used 76 vCPU-minutes."]}}